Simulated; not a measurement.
{"material": "amorphous La₆₂Hf₃₈ oxynitride with 35% N", "nominal_atomic_percent": {"Hf": 15.58, "La": 25.43, "N": 20.65, "O": 38.34}, "how_its_cells_were_made": "The learned potential PET-MAD-S 1.6 cooled 6 melts of about 100 atoms (starting temperature 4400 to 4500 K) at 97 to 300 K/ps, with its pressure corrected to DFT's, to 45% of their starting temperature, and then to 300 K in a few ps. VASP, in r²SCAN+rVV10 without spin, then relaxed each glass's atoms and volume at 0 K. Springs kept the hot anions from pairing. So fast a quench leaves more disorder than a real glass has, and the composition may really crystallise or unmix.", "cells": 6, "density": {"method": "The volume that VASP's r²SCAN+rVV10 gave after the learned potential's quench.", "known_error": "It was 4% from the measured density (root mean square) in 45 oxide glasses and dense films.", "g_per_cm3": 7.25}, "thermal_conductivity": {"method": "Calculated by the harmonic theory of Allen and Feldman, in r²SCAN+rVV10 without spin, by our plane-wave PAW DFT code. That relaxed each cell's atoms again at its volume, to 0.003 eV/Å, and found its force constants by perturbation theory, at 500 eV and Γ. They were interpolated to 4×4×4 wavevectors, with the long-ranged forces of the Born charges. A mode's diffusivity sums its couplings to the others by the heat flux, and we gave that sum's delta function a Gaussian's standard deviation of 0.84 to 0.88 meV, which is four spacings of the lower half of the modes. The modes have Bose–Einstein statistics, and the structure is frozen at every temperature. Anharmonicity, the long free paths of sound waves, any electrons' heat and a film's interfaces are left out.", "known_error": "It usually reads low, and it failed its check on films. For about 55 bulk oxide glasses at room temperature, it gave a median 0.8 of the measured value, and 0.65 to 1.1 for eight in ten. About a quarter of those were measured as diffusivities, which we multiplied by our own heat capacities. For 19 oxide and nitride films the median was 0.8 too, but that range was 0.5 to 1.6, and it predicted the changes between one laboratory's films no better than assuming none. In–Zn and In–Ga–Zn oxides read 0.45 to 0.75, and no oxide of Hf or Zr could be checked. Other temperatures are nearly unchecked, and the cold values can be much lower still, as Si₃N₄'s was at 100 K.", "numerical_tests": "In tests on three to fourteen oxide cells each, other k-points, a higher cutoff or HSE06 moved the value at 300 K by under 2%. Twice the atoms moved Al₂O₃'s by 2%, and SiO₂'s by −1 ± 8%. VASP's force constants, with our own sum, agreed within 3% in two cells.", "at_300_k_w_per_m_k": 0.705, "its_standard_error_over_the_cells": 0.009, "by_cell_at_300_k_w_per_m_k": {"1": 0.667, "2": 0.73, "3": 0.719, "4": 0.702, "5": 0.698, "6": 0.713}, "thermal_diffusivity_at_300_k_mm2_per_s": 0.343, "by_temperature_w_per_m_k": {"100 K": 0.402, "150 K": 0.524, "200 K": 0.608, "250 K": 0.666, "300 K": 0.705, "400 K": 0.752, "500 K": 0.777, "600 K": 0.792}}, "minimum_thermal_conductivity": {"method": "Cahill and Pohl's formula, for comparison, with the speeds of sound from Voigt's averages of VASP's r²SCAN+rVV10 elastic constants. For those a learned potential proposed how the ions follow a strain.", "known_error": "For about 75 oxides and nitrides, the value at 300 K was a median 1.0 times the measured one, and 0.7 to 1.6 for eight in ten. Such cells' Young's moduli average about a fifth under the measured ones, so the speeds are probably a tenth low.", "longitudinal_and_transverse_speeds_km_per_s": [4.24, 2.2], "at_300_k_w_per_m_k": 0.69, "at_high_temperature_w_per_m_k": 0.74}, "thermodynamics": {"method": "Our harmonic sums over the same r²SCAN+rVV10 modes of our DFT code, at constant volume.", "known_error": "They weren't checked against measurements. They leave out anharmonicity, expansion, the glass transition and the configurational entropy.", "heat_capacity_j_per_g_k": {"100 K": 0.142, "150 K": 0.198, "200 K": 0.237, "250 K": 0.264, "300 K": 0.283, "400 K": 0.306, "500 K": 0.319, "600 K": 0.327}, "vibrational_entropy_at_300_k_j_per_k_and_mole_of_atoms": 24.9, "zero_point_energy_mev_per_atom": 55.2}, "vibrations": {"method": "Our sums over the same harmonic r²SCAN+rVV10 modes and Allen–Feldman diffusivities of our DFT code, with the cells pooled. A participation ratio is 1 where all atoms share a mode's energy equally.", "known_error": "They weren't checked against measurements. In four cells of various glasses, VASP's wavenumbers agreed within about 5 cm⁻¹ (root mean square). So small a cell describes the lowest band poorly, and overstates a localised mode's participation ratio.", "columns": ["per cent of the modes", "their mean diffusivity in mm²/s", "per cent of the conductivity at 300 K", "their mean participation ratio at Γ", "per cent of the infrared intensity at Γ, by the Born charges of every cell"], "by_wavenumber_per_cm": {"0 to 50": [3.5, 0.675, 8.3, 0.23, 0.3], "50 to 100": [11.9, 0.469, 19.7, 0.28, 1.4], "100 to 150": [13.5, 0.392, 18.2, 0.3, 2.8], "150 to 200": [11.0, 0.299, 11.0, 0.34, 4.8], "200 to 250": [8.2, 0.202, 5.3, 0.33, 8.1], "250 to 300": [8.3, 0.268, 6.8, 0.28, 17.3], "300 to 350": [8.1, 0.308, 7.3, 0.29, 18.2], "350 to 400": [6.8, 0.317, 5.9, 0.28, 12.8], "400 to 450": [6.2, 0.32, 5.0, 0.26, 9.4], "450 to 500": [5.3, 0.322, 4.0, 0.27, 7.4], "500 to 550": [5.2, 0.313, 3.5, 0.26, 5.5], "550 to 600": [4.1, 0.313, 2.5, 0.22, 4.0], "600 to 650": [2.6, 0.325, 1.5, 0.16, 3.7], "650 to 700": [2.1, 0.17, 0.6, 0.13, 1.7], "700 to 750": [1.8, 0.098, 0.2, 0.08, 1.3], "750 to 800": [1.2, 0.047, 0.1, 0.05, 1.1], "800 to 850": [0.4, 0.025, 0.0, 0.03, 0.3], "850 to 900": [0.1, 0.027, 0.0, 0.02, 0.1]}}, "dielectric_response": {"method": "Perturbation theory in r²SCAN+rVV10 by our DFT code, on a shifted 2×2×2 mesh, with the ions' part from the harmonic modes at Γ. One soft mode can dominate that part in a cell, so these are medians over every cell.", "known_error": "These weren't themselves checked against measurements. In 356 oxide cells both constants were a median 2% above those of a method in VASP, whose static constant erred by about 25% against measured oxides. That one was 1.6 to 1.8 times too high for five of nine films with much La or Zr, and only 0.4 to 0.6 of the four highest measured constants, those of Nb₂O₅, SrTa₂O₆, LaLuO₃ and a bismuth borate.", "electronic_dielectric_constant": 5.13, "static_dielectric_constant": 23.7, "mean_born_charges_e": {"Hf": 4.25, "La": 4.1, "N": -3.21, "O": -2.7}}, "notes_on_the_results": {"remarks": ["1 of the 6 melts showed Bragg peaks at first, and ended amorphous only when cooled again, faster."]}, "run_times": ["r²SCAN+rVV10 relaxation, perturbation theory with a field and Allen–Feldman sums in our DFT code, 6 runs (100 atoms): 905 to 1,082 s each on 16 vCPUs (AMD EPYC)."]}